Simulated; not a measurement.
{"formula": "SrLa4Al4TiO15", "space_group": "Cmmm", "property": "refractive index and optical absorption", "method": {"name": "r²SCAN by independent particles, moved to HSE06's gap, without excitons, local fields, phonons or spin–orbit coupling", "program": "dft", "known_error": "In our tests on 54 crystals with direct gaps over 1.2 eV, it missed the refractive index measured below the gap by 3% on average, while Abbe numbers were about a quarter too high, and absorption near the edge was often only half the measured."}, "notes": ["r²SCAN misplaces the f levels of La, so the transitions from or to them are unreliable.", "The onsets share the error of HSE06's gap. In our tests on 35 oxides of early transition metals to which it gave over 4 eV, HSE06's gap was always wider than the measured one, mostly an edge of absorption, by 1.0 eV on average.", "Coordinates of k are in the reciprocal axes of the conventional cell.", "The remaining notes are on the crystal's structure and ground state.", "In a wide-gap oxide of Ti, V, Nb, Ta, Mo or W, the gap in r²SCAN is typically 0 to 15% below the measured edge of absorption, by our tests."], "structure": {"cell": {"a": 5.378, "b": 26.954, "c": 3.822}, "sites": [["Sr", "2a", 0, 0, 0], ["La", "4i", 0, 0.2, 0], ["La", "4i", 0, 0.3973, 0], ["Al", "4j", 0, 0.1013, 0.5], ["Al", "4j", 0, 0.2992, 0.5], ["Ti", "2c", 0.5, 0, 0.5], ["O", "2b", 0.5, 0, 0], ["O", "4f", 0.25, 0.25, 0.5], ["O", "4i", 0, 0.1031, 0], ["O", "4i", 0, 0.2998, 0], ["O", "8q", 0.2485, 0.4478, 0.5], ["O", "8q", 0.2487, 0.3491, 0.5]], "relaxed_in": "r²SCAN", "starting_structure": "a calculated one from the Alexandria database"}, "values": {"refractive_index_at_long_wavelengths": 2.05, "electronic_permittivity": 4.21, "refractive_index_at_589_nm": 2.09, "refractive_index_at_589_nm_by_polarisation": {"along a": 2.09, "along b": 2.1, "along c": 2.09}, "birefringence_at_long_wavelengths": 0.011, "birefringence_at_589_nm": 0.013, "abbe_number": 37, "onset_of_direct_absorption_at_1_per_μm_eV": 4.61, "onset_above_band_gap_eV": 0.37, "onset_of_direct_absorption_at_10_per_μm_eV": 5.24, "direct_absorption_at_589_nm_per_μm": 0, "efficiency_of_an_ideal_solar_cell_0.5_μm_thick_by_direct_absorption_percent": 0.0}, "ground_state": {"method": "r²SCAN", "program": "dft", "energy_above_hull_meV_per_atom": 9, "magnetic_order": "none"}, "notes_on_the_results": {"notes": ["Every transition is moved up by 1.17 eV, which makes the least direct gap 4.30 eV, as in HSE06. The band gap in HSE06 is 4.23 eV, and without phonons nothing is absorbed between the two.", "The transition across r²SCAN's least direct gap, at the zone-boundary point k = (0, 1, 0), is forbidden or nearly so: its Kane energy 2|p|²/m is under 0.01 eV. The first transition at that point whose mean Kane energy is 1 eV or more lies 1.59 eV higher.", "Direct absorption that is under 1 per μm, but can still matter in a thick piece, begins at the least direct gap of 4.30 eV.", "Some polarisation reaches 1 per μm at 4.55 eV, and at 4.70 eV all of them do, a spread of 0.15 eV. By axis, it is first reached at 4.66 eV along a, 4.70 eV along b and 4.55 eV along c.", "Up to 11 eV, the mean ε₂, smoothed, has peaks of 3.7 at 7.3 eV and 5.9 at 9.8 eV."]}, "run_times": {"this_property": ["HSE06 single point with band energies (25 atoms, 25 k-points, bands at 7 k-points): 28 s on 16 vCPUs (AMD EPYC).", "r²SCAN single point with independent-particle optics, 2 runs (25 atoms, 80 k-points): 43 s (1 k-point for the optics, 95 empty bands) and 10 min (123 empty bands) on 4 vCPUs (AMD EPYC).", "Together these used 52 vCPU-minutes."]}}